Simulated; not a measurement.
{"title": "A matched pair for the selective deposition of Ru: Ru(acac)₂(CO)₂, with aniline as the inhibitor, on Ru(0001) and on SiO₂", "precursor": "Ru(acac)₂(CO)₂ [bis(acetylacetonato)dicarbonylruthenium]", "inhibitor": "aniline", "co-reactant": "H₂ [hydrogen]", "series": ["Selective deposition: each precursor, after aniline, on two surfaces. The first is bare Ru(0001), and the second is amorphous SiO₂ with 4.1 OH per nm²", "Selective deposition: Ru(acac)₂(CO)₂ [bis(acetylacetonato)dicarbonylruthenium], after each inhibitor, on two surfaces. The first is bare Ru(0001), and the second is amorphous SiO₂ with 4.1 OH per nm²"], "method": "Plane-wave PAW DFT, on periodic slabs. Learned potentials quenched any glass and proposed the poses and paths, and r²SCAN+rVV10 refined the lowest, so it gives the structures, bond lengths and charges. The other functionals' energies are single points on those structures, with hybrids only where the slab has a gap. A lower pose or path may exist, and only a few sorts of first reaction were searched. On a layer those were up to three sorts at what is left of the surface, and one attack on the inhibitor.", "known_errors": "Such calculations failed our test of whether they predict a measured selectivity. A kinetic rule, which we fixed beforehand, turned their energies into a call of growth on one surface, on the other, or with no selectivity. It was right for 22 of 50 published cases (44%), where always saying “no selectivity” is right for 25. Of the 25 selective cases it got 6 and had 3 backwards, and it called 9 of the other 25 selective. Where all the functionals agreed it was right for 19 of 38. On 24 further cases it got 11, as does that same guess. This tests the slabs, the energies and that rule together, and says nothing of any one energy's accuracy. The simpler comparisons of rates that are given here weren't tested themselves, and neither they nor the methods' agreement should be read as a forecast of whether or where a film grows. Each surface is one small, ideal patch, which is taken to stay as it is. A rate is that of the most reactive site that was found, however scarce, so a face with few such sites can seem as reactive as one with many. Steps, grain boundaries, dirt, later reactions, the precursor's decomposition in the gas and the growth of nuclei are left out, so a ratio of first steps' rates isn't a film's selectivity. This method's transition states missed our check against measurements: r²SCAN+rVV10 put 18 of 19, mostly of small molecules on silicon and metals, lower against the gas than experiments do, and was off by 0.38 eV on average (76% of their mean size, or 3.7 decades in a rate at 250 °C), and rev-vdW-DF2 by 0.30 eV (59%). A second check judged r²SCAN+rVV10's mean errors by pass marks that we fixed beforehand. Its measurements are mostly of small molecules, and its desorptions mostly of weakly bound ones, near 200 K. The 55 free-energy barriers to desorption from metals were 22% off, mostly too high, which passes, but is no better than guessing one value for all (rev-vdW-DF2 was 30% off, mostly too low, and misses). Without Au and Ag r²SCAN+rVV10's error is 32%, which would miss. The 31 on bare oxides and graphite were 18% off, which passes (rev-vdW-DF2 was 29% off, and misses). The 20 prefactors of desorption were 1.5 decades off, mostly too high, which only just passes, but is no better than guessing one value for all. The 16 free-energy barriers to a first reaction on metals were 26% off, mostly too low, which misses (rev-vdW-DF2 was 26% off, mostly too low, and misses). The 14 free-energy barriers to a layer's decomposition on metals were 51% off, mostly too high, which misses, and is no better than guessing one value for all (rev-vdW-DF2 was 50% off, and misses). The worst was four times too high, in a perfect layer that left its fragments no free site, and 3 more layers gave no value. The 10 chances that a precursor reacts at a collision were 4.2 decades off, too high in 8, which misses, and is no better than guessing one value for all (rev-vdW-DF2 was 4.0 decades off, too high in 8, and misses). About half of those references are our estimates from the dose that saturates a face, whereas the calculation is for its best site. The 12 chances that H₂ or CH₄ reacts at a collision with a metal were 1.6 decades off, too high in 12, which passes (rev-vdW-DF2 was 1.0 decades off, too high in 10, and passes). The 43 full layers' densities were 27% off, which misses. On metals the outcome was right for 42 of 43 molecules that react on heating, and 18 of 27 that leave whole, which misses. Another 5 of its slowest cases hadn't ended. No rate was checked for a precursor of Mo, Ru or Hf, on a native oxide, or for any precursor on a layer. The SiO₂ slab isn't in its lowest form. The values here count from the slab as it was prepared, unless they say otherwise.", "definitions": "Energies are electronic ones, in eV, with no zero-point term. A binding energy, a top and a reaction energy count from the surface and the molecule apart, and are negative where they lie lower. A reaction's top is its highest saddle, or what stands in for one, and its products may lie higher still. Its barrier is that top above the whole molecule's bound state, as it's given. No barrier was searched between that state and the gas or a path's start, so the desorption barrier is taken as the binding's size. A reaction's values are those of the site where its path was followed, and its product may lie lower at another. A table of the fastest reaction's rates takes each method's own fastest at each temperature. But on a layer each reaction's way in from the gas was followed too, and gives the top where it's the harder step. A layer's loss counts from the intact layer, with any co-reactant apart. It's that of one of the better-held molecules, so a weaker one may go sooner, and the last ones later. A method that has no value for it is given r²SCAN+rVV10's in the fates. Those and the uptakes are a freshly dosed layer's, before any co-reactant. A star marks what is bound to the surface, and ·H a molecule or ligand that has taken up a hydrogen.", "rates": {"about": "Rates are by transition-state theory, from each named method's energies on r²SCAN+rVV10's structures, with a value for each temperature. The spread is the range of the methods' logarithms. rev-vdW-DF2 and optB88-vdW are close kin, so their agreement shows little. Gases are ideal, with their translation, rigid rotation, symmetry number and spin. Calculated vibrations are r²SCAN+rVV10's harmonic ones, of the whole molecule and of the surface's light atoms that it engages. A small imaginary one counts as real, and any under 50 cm⁻¹ is raised to that. Estimated vibrations come from a rule of ours, which turns a gas's rigid motions into soft vibrations and is fitted to calculated ones, so their prefactors are only typical ones. On 919 calculated states, most of them outside that fit, it misses the free energy's thermal part by 12% on average (about 13-fold in a rate at 280 °C), and by far more with bulky ligands, so it's shifted to match a like calculated state where there is one. For a bulky precursor that is bonded or reacting on an insulator's layer, that shift instead comes from fits of ours to how tightly its structure is held, made on about 4,000 calculated states. With each face left out in turn, they miss those states' thermal part by 5% on average (about threefold in a rate at 250 °C). They're less sure in the most crowded states, and at a top that is no saddle. On a conductor's layer the same fits are used, and are less sure, since they were made on insulators. They're corrected there by half of their mean miss on the clean face, for that precursor or else for others. Every site is taken to cover 0.2 nm², to match the calculated one, to ignore its neighbours and to trap each molecule that strikes it while it's empty. Desorption follows from that by detailed balance. “At once” marks a constant over kT/h, about 10¹³ s⁻¹, where this theory fails and no spread is given. A reaction's rate is how fast an unreacted site is converted for good, if that were its only reaction. A product can fall back until its by-product leaves, or until a further step uses it up, which is assumed to take a second. Only the time that a site spends unreacted is counted, so a rate can exceed that step's. A layer's group that leaves as a molecule counts as lost only once it's in the gas. An H atom that splits off an arriving molecule on a metal is assumed not to return. The rate includes the wait for a molecule, so it can't exceed the collisions, and methods that all reach that limit may still differ on the barrier. Tunnelling, other conformers and a weakly bound molecule's free gliding are left out, so the spread isn't the whole error. These are single steps on an ideal face, and not rates of growth.", "celsius": [150, 250, 350], "pressures_Pa": {"precursor": 10, "inhibitor": 100, "co-reactant": 100}}, "surfaces": {"Ru(0001)": {"is": "bare Ru(0001)", "work_function_eV": {"r²SCAN+rVV10": 5.14}}, "SiO₂": {"is": "amorphous SiO₂ with 4.1 OH per nm²", "note": "This is one patch of 1.5 nm² of one glass, whose sites differ from each other and from other patches'. It has strained small rings, and hollows about 5 Å deep.", "slab's_band_edges_from_the_vacuum_eV": {"r²SCAN+rVV10": {"highest_filled": -8.15, "lowest_empty": -1.93}, "HSE06-D3(BJ)": {"highest_filled": -9.09, "lowest_empty": -1.75}}}}, "precursor_on_the_clean_surfaces": {"Ru(0001)": {"cell": "1.57 nm², 100 atoms before the gas, 3×3 k-points and 540 eV", "doubts": ["Some of these results are doubtful; see the notes after them."], "whole_molecule": {"held_by": "5 bonds between its C and the face's Ru, 3 bonds between its Ru and the face's Ru and 4 bonds between its O and the face's Ru", "shortest_distances_Å": {"its C to the face's Ru": 2.04, "its Ru to the face's Ru": 2.56, "its O to the face's Ru": 2.09}, "its_most_stretched_bond": "Ru–O, by 116%", "bader_charge_of_the_bound_molecule_e": -1.45, "binding_energy_eV": {"r²SCAN+rVV10": -4.32, "rev-vdW-DF2": -3.51, "optB88-vdW": -3.38, "spread": "0.94 eV (22%)"}, "vibrations": "calculated", "desorption": {"log10_prefactor_per_second_at_250_C": 20.9, "log10_rate_constant_per_second": {"r²SCAN+rVV10": [-31.3, -21.3, -14.5], "rev-vdW-DF2": [-21.7, -13.5, -8.0], "optB88-vdW": [-20.1, -12.2, -6.9], "spread": [11.2, 9.1, 7.6]}}}, "fastest_reaction_by_r²SCAN+rVV10_at_250_C": {"equation": "Ru(acac)₂(CO)₂ → C₁₂H₁₃O₆Ru* + H*, by C–H scission", "doubts": ["Some of these results are doubtful; see the notes after them."], "sort": "scission of one of its C–H bonds", "lengths_at_its_top_Å": {"C–H, parting": 1.4}, "bader_charge_of_the_gas's_atoms_at_its_end_e": -1.39, "reaction_energy_eV": {"r²SCAN+rVV10": -4.4, "rev-vdW-DF2": -3.51, "optB88-vdW": -3.37, "spread": "1.03 eV (23%)"}, "vibrations": "calculated and estimated", "log10_prefactor_per_second_at_250_C": 12.0, "notes_on_the_results": {"doubts": ["By r²SCAN+rVV10 at 250 °C its H could return within a second, so its rate holds only if that H is carried off.", "Its reaction energy is that of a lower form of the product, to which no way was calculated."]}}, "other_reactions": [{"equation": "Ru(acac)₂(CO)₂ → Ru(acac)₂(CO)* + CO*", "doubts": ["Some of these results are doubtful; see the notes after them."], "r²SCAN+rVV10": {"reaction_energy_eV": -4.27}, "notes_on_the_results": {"doubts": ["At 250 °C its product mostly falls back.", "Its reaction energy is that of a lower form of the product, to which no way was calculated."]}}, {"equation": "Ru(acac)₂(CO)₂ → Ru(acac)(CO)₂* + acac*", "doubts": ["Some of these results are doubtful; see the notes after them."], "r²SCAN+rVV10": {"reaction_energy_eV": -4.32}, "notes_on_the_results": {"doubts": ["At 250 °C its product mostly falls back.", "One of its bonds parts where no saddle was located, so its saddle is that of another stage.", "On its path the molecule comes near its periodic image, so the values include that contact.", "Its reaction energy is that of a lower form of the product, to which no way was calculated."]}}], "notes_on_the_results": {"doubts": ["The bound molecule has a bond far longer than in the gas (Ru–O, by 116%), so it's only loosely called whole. Its binding, and the barriers that count from it, are those of a molecule that has already opened or partly come apart."]}}, "SiO₂": {"cell": "1.45 nm², 101 atoms before the gas, 1×1 k-points and 540 eV", "doubts": ["Some of these results are doubtful; see the notes after them."], "whole_molecule": {"held_by": "2 hydrogen bonds between its O and the face's H", "shortest_distances_Å": {"its O to the face's H": 1.76}, "bader_charge_of_the_bound_molecule_e": 0.08, "binding_energy_eV": {"r²SCAN+rVV10": -1.33, "rev-vdW-DF2": -1.21, "optB88-vdW": -1.55, "HSE06-D3(BJ)": -1.38, "ωB97M-V": -1.39, "spread": "0.34 eV (26%)"}, "vibrations": "calculated", "desorption": {"log10_prefactor_per_second_at_250_C": 20.5, "log10_rate_constant_per_second": {"r²SCAN+rVV10": [5.7, 8.6, 10.5], "rev-vdW-DF2": [7.1, 9.7, 11.4], "optB88-vdW": [3.1, 6.4, 8.7], "HSE06-D3(BJ)": [5.1, 8.1, 10.0], "ωB97M-V": [5.0, 8.0, 10.0], "spread": [4.0, 3.3, 2.7]}}}, "fastest_reaction_by_r²SCAN+rVV10_at_250_C": {"equation": "O–H* + Ru(acac)₂(CO)₂ → O–Ru(acac)(CO)₂* + Hacac", "doubts": ["Its top is the highest structure on the lowest way through all that DFT's search calculated, and may be no true saddle.", "Its rate, and any one energy for its whole equation, let the by-product leave as the product takes its settled form, which has more bonds to the face. No barrier to that was searched for, so the rate is an upper limit.", "Some of these results are doubtful; see the notes after them."], "sort": "exchange of its acac with the face's O–H", "lengths_at_its_top_Å": {"O–H, parting": 1.04, "H–O, forming": 1.41, "Ru–O, forming": 2.68}, "reaction_energy_with_the_by_product_in_the_gas_eV": {"r²SCAN+rVV10": 0.19, "rev-vdW-DF2": 0.26, "optB88-vdW": 0.15, "HSE06-D3(BJ)": 0.15, "ωB97M-V": 0.14, "spread": "0.12 eV (63%)"}, "vibrations": "calculated", "log10_prefactor_per_second_at_250_C": 12.5, "notes_on_the_results": {"doubts": ["An approximate top stands in for its transition state, so its rate is rough.", "On its path the molecule comes near its periodic image, so the values include that contact."]}}, "other_reactions": [{"equation": "Ru(acac)₂(CO)₂ → Ru(acac)₂(CO)* + CO", "r²SCAN+rVV10": {"reaction_energy_with_the_by_product_in_the_gas_eV": 0.46}}], "notes_on_the_results": {"doubts": ["D3's coefficients for Ru switch near these structures, by a step of about 0.09 eV for each such atom, so HSE06-D3(BJ)'s values are less sure."]}}}, "inhibitor_on_the_clean_surfaces": {"Ru(0001)": {"cell": "1.01 nm², 64 atoms before the gas, 3×3 k-points and 510 eV", "whole_molecule": {"held_by": "3 bonds between its C and the face's Ru and 1 bond between its N and the face's Ru", "shortest_distances_Å": {"its C to the face's Ru": 2.15, "its N to the face's Ru": 2.21}, "its_most_stretched_bond": "C–C, by 4%", "bader_charge_of_the_bound_molecule_e": -0.29, "binding_energy_eV": {"r²SCAN+rVV10": -3.48, "rev-vdW-DF2": -3.03, "optB88-vdW": -2.75, "spread": "0.73 eV (21%)"}, "vibrations": "calculated", "desorption": {"log10_prefactor_per_second_at_250_C": 19.0, "log10_rate_constant_per_second": {"r²SCAN+rVV10": [-22.2, -14.3, -8.9], "rev-vdW-DF2": [-16.8, -10.0, -5.3], "optB88-vdW": [-13.5, -7.2, -3.0], "spread": [8.7, 7.1, 5.9]}}}, "fastest_reaction_by_r²SCAN+rVV10_at_250_C": {"equation": "aniline → NHPh* + H*, by N–H scission", "doubts": ["Some of these results are doubtful; see the notes after them."], "sort": "scission of its N–H bond", "lengths_at_its_top_Å": {"N–H, parting": 1.45}, "bader_charge_of_the_gas's_atoms_at_its_end_e": -1.01, "barrier_eV": {"r²SCAN+rVV10": 0.95, "rev-vdW-DF2": 0.91, "optB88-vdW": 0.94, "spread": "0.04 eV (4%)"}, "reaction_energy_eV": {"r²SCAN+rVV10": -3.47, "rev-vdW-DF2": -3.03, "optB88-vdW": -2.73, "spread": "0.74 eV (21%)"}, "vibrations": "calculated and estimated", "log10_prefactor_per_second_at_250_C": 13.3, "notes_on_the_results": {"doubts": ["By r²SCAN+rVV10 at 250 °C its H could return within a second, so its rate holds only if that H is carried off.", "Its reaction energy is that of a lower form of the product, to which no way was calculated."]}}, "log10_rate_of_the_fastest_reaction_per_site_per_second": {"r²SCAN+rVV10": [4.1, 5.3, 5.3], "rev-vdW-DF2": [4.6, 5.3, 5.3], "optB88-vdW": [4.2, 5.3, 5.3], "spread": [0.5, 0.0, 0.0]}, "other_reactions": [{"equation": "aniline → C₆H₆N* + H*, by C–H scission", "r²SCAN+rVV10": {"reaction_energy_eV": -3.14}}]}, "SiO₂": {"cell": "1.45 nm², 101 atoms before the gas, 1×1 k-points and 540 eV", "whole_molecule": {"held_by": "1 hydrogen bond between its N and the face's H", "shortest_distances_Å": {"its N to the face's H": 1.73}, "bader_charge_of_the_bound_molecule_e": 0.11, "binding_energy_eV": {"r²SCAN+rVV10": -1.13, "rev-vdW-DF2": -1.03, "optB88-vdW": -1.3, "HSE06-D3(BJ)": -1.16, "ωB97M-V": -1.17, "spread": "0.27 eV (24%)"}, "vibrations": "calculated", "desorption": {"log10_prefactor_per_second_at_250_C": 17.4, "log10_rate_constant_per_second": {"r²SCAN+rVV10": [5.1, 7.5, 9.0], "rev-vdW-DF2": [6.3, 8.5, 9.9], "optB88-vdW": [3.1, 5.8, 7.7], "HSE06-D3(BJ)": [4.7, 7.2, 8.8], "ωB97M-V": [4.7, 7.1, 8.7], "spread": [3.2, 2.7, 2.2]}}}, "fastest_reaction_by_r²SCAN+rVV10_at_250_C": {"equation": "OH* + aniline → NHPh* + H₂O", "doubts": ["Some of these results are doubtful; see the notes after them."], "sort": "condensation of its N–H with the face's O–H group", "lengths_at_its_top_Å": {"N–H, parting": 1.34, "O–H, parting": 1.34, "Si–N, forming": 1.85, "H–O, forming": 1.18}, "barrier_eV": {"r²SCAN+rVV10": 1.66, "rev-vdW-DF2": 1.54, "optB88-vdW": 1.68, "HSE06-D3(BJ)": 1.67, "ωB97M-V": 1.8, "spread": "0.26 eV (16%)"}, "desorption_barrier_of_the_by_product_eV": {"r²SCAN+rVV10": 0.5, "rev-vdW-DF2": 0.38, "optB88-vdW": 0.46, "HSE06-D3(BJ)": 0.39, "ωB97M-V": 0.47, "spread": "0.12 eV (24%)"}, "vibrations": "calculated", "log10_prefactor_per_second_at_250_C": 11.8, "notes_on_the_results": {"doubts": ["An approximate top stands in for its transition state, so its rate is rough.", "Its top is a saddle that a separate search of ours found, and wasn't converged again here."]}}, "log10_rate_of_the_fastest_reaction_per_site_per_second": {"r²SCAN+rVV10": [-6.4, -4.9, -4.1], "rev-vdW-DF2": [-5.8, -4.7, -4.0], "optB88-vdW": [-6.5, -3.6, -3.0], "HSE06-D3(BJ)": [-6.5, -4.7, -4.0], "ωB97M-V": [-8.1, -5.9, -5.0], "spread": [2.3, 2.3, 2.0]}, "other_reactions": [{"equation": "aniline → NHPh* + H*, by N–H scission, opening one of the face's Si–O bonds", "r²SCAN+rVV10": {"reaction_energy_eV": -0.46}, "notes_on_the_results": {"doubts": ["At 250 °C its product mostly falls back."]}}]}}, "inhibitor_layers": {"Ru(0001)": {"form": "a layer of C₆H₆N from aniline, held by N–Ru and C–Ru bonds (aniline → C₆H₆N* + ½ H₂)", "molecules_in_the_cell": 3, "molecules_per_nm2": 1.9, "height_Å": 2.6, "bonds_to_the_face": {"N–Ru": {"for_each_molecule": 1.0, "mean_Å": 2.14}, "C–Ru": {"for_each_molecule": 4.7, "mean_Å": 2.28}}, "share_of_the_face_hidden_from_above": 0.74, "widest_opening_from_above_Å": 3.6, "widest_opening_with_one_missing_Å": 6.8, "energy_of_adding_the_first_eV": {"r²SCAN+rVV10": -2.85, "rev-vdW-DF2": -2.47, "optB88-vdW": -2.26, "spread": "0.59 eV (21%)"}, "loss_by_H₂": {"equation": "C₆H₆N* + H₂ → aniline + H*", "doubts": ["Some of these results are doubtful; see the notes after them."], "top_eV": {"rev-vdW-DF2": -0.07, "optB88-vdW": 0.04}, "note": "In r²SCAN+rVV10 its top is crossed far faster than this, and the rate is set by the escape of what leaves.", "reaction_energy_with_the_by_product_adsorbed_eV": {"rev-vdW-DF2": -0.86, "optB88-vdW": -0.77}, "reaction_energy_with_the_by_product_in_the_gas_eV": {"r²SCAN+rVV10": 1.84, "rev-vdW-DF2": 1.58, "optB88-vdW": 1.45, "spread": "0.39 eV (21%)"}, "vibrations": "calculated", "log10_rate_per_molecule_per_second": {"r²SCAN+rVV10": [-14.5, -9.3, -6.3], "rev-vdW-DF2": [-10.7, -6.8, -4.2], "optB88-vdW": [-9.2, -5.6, -3.2], "spread": [5.3, 3.7, 3.1]}, "notes_on_the_results": {"doubts": ["The layer is crowded, in that its weakest molecule gains 0.5 eV less than a lone one in r²SCAN+rVV10. Any one molecule's loss can relieve that, so a fast loss may only thin the layer."]}}}, "SiO₂": {"form": "a layer of C₆H₆N from aniline, held by N–Si bonds, in place of some of the face's OH (aniline + OH* → C₆H₆N* + H₂O)", "molecules_in_the_cell": 5, "molecules_per_nm2": 3.4, "height_Å": 3.9, "bonds_to_the_face": {"N–Si": {"mean_Å": 1.7}}, "hydrogen_bonds": {"the face's O–H to its N": {"for_each_molecule": 0.2, "mean_Å": 1.78}, "its N–H to the face's O": {"for_each_molecule": 0.2, "mean_Å": 2.17}}, "share_of_the_face_hidden_from_above": 0.81, "widest_opening_from_above_Å": 3.2, "widest_opening_with_one_missing_Å": 4.3, "energy_of_adding_the_first_eV": {"r²SCAN+rVV10": 0.11, "rev-vdW-DF2": 0.12, "optB88-vdW": -0.07, "HSE06-D3(BJ)": -0.05, "ωB97M-V": 0.0, "spread": "0.19 eV (173%)"}, "notes_on_the_results": {"doubts": ["By r²SCAN+rVV10 this form wouldn't be taken up in 100 s at 100 Pa and then stay for a second, between 100 and 300 °C, so the layer may not form.", "At 200 °C, with the inhibitor at 100 Pa and what it gives off at 0.1 Pa, this layer's free energy is about 0.4 eV a cell above that of a layer of 1 molecule, by r²SCAN+rVV10 and a lone molecule's thermal terms. So it would fill only with more of the inhibitor, or less of that gas."]}}}, "precursor_on_a_full_layer": {"Ru(0001)": {"cell": "1.57 nm², with 139 atoms in the slab and its layer, 2×2 k-points and a cutoff of 540 eV", "not_searched": ["No further reaction was searched, since in the learned potential the precursor reacts freely with the face itself."], "whole_molecule": {"held_by": "bonding of its C to the face's Ru, bonding of its Ru to the face's Ru, bonding of its O to the face's Ru and hydrogen bonding of its O to an inhibitor's H", "shortest_distances_Å": {"its C to the face's Ru": 1.92}, "height_of_its_Ru_above_the_undisturbed_layer's_highest_heavy_atom_Å": 0.4, "bader_charge_of_the_bound_molecule_e": -1.4, "binding_energy_eV": {"r²SCAN+rVV10": -2.62, "rev-vdW-DF2": -1.95, "optB88-vdW": -2.05, "spread": "0.67 eV (26%)"}, "vibrations": "estimated", "desorption": {"log10_prefactor_per_second_at_250_C": 22.4, "log10_rate_constant_per_second": {"r²SCAN+rVV10": [-8.4, -2.5, 1.5], "rev-vdW-DF2": [-0.4, 4.0, 6.9], "optB88-vdW": [-1.5, 3.1, 6.2], "spread": [8.0, 6.5, 5.4]}}}, "fastest_reaction_by_r²SCAN+rVV10_at_250_C": {"equation": "Ru(acac)₂(CO)₂ → Ru(acac)₂(CO)* + CO*", "doubts": ["Some of these results are doubtful; see the notes after them."], "sort": "scission of its Ru–CO bond", "lengths_at_its_top_Å": {"Ru–C, parting": 2.73}, "barrier_eV": {"r²SCAN+rVV10": 0.2, "rev-vdW-DF2": 0.18, "optB88-vdW": 0.19, "spread": "0.02 eV (10%)"}, "top_eV": {"r²SCAN+rVV10": -2.42, "rev-vdW-DF2": -1.77, "optB88-vdW": -1.86, "spread": "0.65 eV (27%)"}, "reaction_energy_eV": {"r²SCAN+rVV10": -2.65, "rev-vdW-DF2": -2.01, "optB88-vdW": -2.1, "spread": "0.64 eV (24%)"}, "vibrations": "estimated", "log10_prefactor_per_second_at_250_C": 12.8, "notes_on_the_results": {"doubts": ["By r²SCAN+rVV10 at 250 °C its product mostly falls back, so its rate rests on the assumed further step, and would be higher if that is quicker."]}}, "log10_rate_of_the_fastest_reaction_per_site_per_second": {"r²SCAN+rVV10": [0.5, 0.4, 0.4], "rev-vdW-DF2": [0.8, 0.5, -2.3], "optB88-vdW": [0.7, 0.5, -1.6], "spread": [0.3, 0.1, 2.7]}}, "SiO₂": "It wasn't calculated, since this layer isn't shown to stay at any of these temperatures, by any of the methods."}, "precursor_on_a_layer_with_one_molecule_missing": {"Ru(0001)": {"cell": "1.57 nm², with 126 atoms in the slab and its layer, 2×2 k-points and a cutoff of 540 eV", "not_searched": ["No further reaction was searched, since in the learned potential the precursor reacts freely with the face itself."], "whole_molecule": {"held_by": "bonding of its C to the face's Ru, bonding of its Ru to the face's Ru and bonding of its O to the face's Ru", "shortest_distances_Å": {"its C to the face's Ru": 2.04, "its Ru to the face's Ru": 2.55}, "height_of_its_Ru_above_the_undisturbed_layer's_highest_heavy_atom_Å": 0.0, "bader_charge_of_the_bound_molecule_e": -1.55, "binding_energy_eV": {"r²SCAN+rVV10": -3.15, "rev-vdW-DF2": -2.5, "optB88-vdW": -2.62, "spread": "0.65 eV (21%)"}, "vibrations": "estimated", "desorption": {"log10_prefactor_per_second_at_250_C": 20.9, "log10_rate_constant_per_second": {"r²SCAN+rVV10": [-16.3, -9.2, -4.3], "rev-vdW-DF2": [-8.6, -2.9, 0.9], "optB88-vdW": [-10.1, -4.1, -0.1], "spread": [7.7, 6.3, 5.2]}}}, "fastest_reaction_by_r²SCAN+rVV10_at_250_C": {"equation": "Ru(acac)₂(CO)₂ → Ru(acac)₂(CO)* + CO*", "sort": "scission of its Ru–CO bond", "lengths_at_its_top_Å": {"Ru–C, parting": 2.47}, "barrier_eV": {"r²SCAN+rVV10": 0.1, "rev-vdW-DF2": 0.11, "optB88-vdW": 0.11, "spread": "0.01 eV (10%)"}, "top_eV": {"r²SCAN+rVV10": -3.05, "rev-vdW-DF2": -2.39, "optB88-vdW": -2.51, "spread": "0.66 eV (22%)"}, "reaction_energy_eV": {"r²SCAN+rVV10": -3.57, "rev-vdW-DF2": -3.01, "optB88-vdW": -3.1, "spread": "0.56 eV (16%)"}, "vibrations": "estimated", "log10_prefactor_per_second_at_250_C": 12.9}, "log10_rate_of_the_fastest_reaction_per_site_per_second": {"r²SCAN+rVV10": [4.1, 3.9, 3.5], "rev-vdW-DF2": [4.1, 4.1, 3.9], "optB88-vdW": [4.1, 4.0, 3.8], "spread": [0.0, 0.2, 0.4]}}, "SiO₂": "It wasn't calculated, since this layer isn't shown to stay at any of these temperatures, by any of the methods."}, "comparison": {"about": "These are calculated steps on ideal slabs, and no forecast of whether or where a film grows, even where the methods agree. A rule that we built on such steps called 22 of 50 published cases of selective deposition rightly (44%), where always saying “no selectivity” gets 25. What follows comes from the same states as the rates above. The precursor's uptake is how often an empty site gains it for at least a second. Where the bound molecule stays that long, every collision is assumed to count, less any that a calculated saddle before that state turns back. Otherwise it's the collisions times the chance of its likeliest reaction that leaves its central atom there. It has a range where a product can fall back or carry that atom off, or where the whole molecule, if it ignored its neighbours, would fill most sites but leaves within a second, as the further step that uses that state up takes a second or no time. Where r²SCAN+rVV10 has a by-product leave within that second, its calculated exit is the further step, and gives no range. By our own criterion the inhibitor stays where a lone molecule takes the layer's form within 100 s at 100 Pa, and then can't return to the gas within a second. A form that loses an H to a metal, or an acidic one to a bare metallic nitride's N or a metal's adsorbed O (whose hop to the metal is assumed), stays instead unless it's over 0.2 eV uphill in free energy, with that H adsorbed or gone as H₂ at 0.1 Pa, and always where we lack the H's energy. The layer is then taken to be complete, unless heat removes one of its molecules, or takes one over the top of a scission on a metal (other than a β hydrogen's), within a second, which may only thin it, and the precursor then has no rate. Nor has it where a form that wouldn't last crosses such a top, or loses one of two fragments other than H, sooner than it returns to the gas. Otherwise, where no form stays the surface is taken to be clean, though a few molecules may still break there, and where only another form does, whose layer wasn't calculated, the precursor has no rate. A layer is full by our own cut-off on what a further molecule gains, and a missing molecule's site is as it was before the inhibitor came. Further bonds, cross-links and reactions of a molecule's leftover ligands are left out, and only a few sorts of loss were searched. A form that has given off a by-product is assumed not to return, though on a hydroxylated oxide it might, by taking a neighbouring OH's proton.", "the_inhibitor's_fate": {"Ru(0001)": {"note": "These leave out its decomposition, which has no calculated rate.", "r²SCAN+rVV10": ["stays unless it decomposes", "stays unless it decomposes", "stays unless it decomposes"], "rev-vdW-DF2": ["stays unless it decomposes", "stays unless it decomposes", "stays unless it decomposes"], "optB88-vdW": ["stays unless it decomposes", "stays unless it decomposes", "stays unless it decomposes"]}, "SiO₂": {"r²SCAN+rVV10": ["reacts too slowly to stay", "reacts too slowly to stay", "reacts too slowly to stay"], "rev-vdW-DF2": ["reacts too slowly to stay", "reacts too slowly to stay", "reacts too slowly to stay"], "optB88-vdW": ["reacts too slowly to stay", "reacts too slowly to stay", "reacts too slowly to stay"], "HSE06-D3(BJ)": ["reacts too slowly to stay", "reacts too slowly to stay", "reacts too slowly to stay"], "ωB97M-V": ["reacts too slowly to stay", "reacts too slowly to stay", "reacts too slowly to stay"]}}, "log10_of_the_precursor's_uptake_on_Ru(0001)_over_that_on_SiO₂": {"without the inhibitor": {"r²SCAN+rVV10": [5.9, 6.3, 6.6], "rev-vdW-DF2": [6.8, 7.0, 7.2], "optB88-vdW": ["0.0 to 3.0", 3.4, 4.1], "spread": [6.8, 3.6, 3.1]}}, "at_250_C": {"the inhibitor": "By r²SCAN+rVV10, on Ru(0001) the inhibitor stays unless it decomposes, and on SiO₂ it reacts too slowly to stay. On Ru(0001) one more molecule would still lower the free energy, by about 0.2 eV, so a real layer may be denser, and may block better. On Ru(0001) no rate is given for the layer's loss by heat. On SiO₂ the inhibitor would react in about 10^4.9 s, so a longer dose or a slightly lower barrier would leave some of it. On SiO₂ the inhibitor's own barrier is rough, as its top is no saddle. The film's own surface is like Ru(0001), so in this model further doses of the inhibitor would fare on the film as they do there.", "without the inhibitor": "By r²SCAN+rVV10, on Ru(0001) the precursor binds by 4.3 eV and stays, and is assumed to be taken up at every collision, which is an upper limit, as any barrier on its way in is left out. On Ru(0001) its bound state already has a bond far longer than in the gas, and so is partly reacted. On SiO₂ the precursor is taken up by reacting (O–H* + Ru(acac)₂(CO)₂ → O–Ru(acac)(CO)₂* + Hacac), at very roughly 10^-2 s⁻¹. On SiO₂ the top is approximate, so the rate is rough. On SiO₂ part of that reaction's way has no calculated top, so the rate may be too high. Its calculated uptake is at least tenfold faster on Ru(0001) by all 3 methods. It's over 1 s⁻¹ on both by optB88-vdW."}}, "run_times": {"about": "Measured hours of all the calculations that this pair draws on, most of which other records share. A card is a GPU.", "programs": ["dft", "dft", "PET-MAD-S 1.6.0", "dft-python", "simple-dftd3 1.7"], "r²SCAN+rVV10": {"core_hours": 2490.6, "card_hours": 0.21}, "rev-vdW-DF2": {"core_hours": 261.08}, "optB88-vdW": {"core_hours": 294.15}, "HSE06-D3(BJ)": {"core_hours": 29.21, "card_hours": 0.09}, "ωB97M-V": {"core_hours": 252.36, "card_hours": 0.17}, "searches, and other runs": {"core_hours": 654.82, "card_hours": 0.28}}}